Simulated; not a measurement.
{"formula": "Ca6LaZn2", "space_group": "C2/m", "property": "orbital make-up of the electronic states", "method": {"name": "r²SCAN, with Löwdin's projections of the states", "program": "our DFT code", "known_error": "In our tests on 61 crystals, our DFT code and VASP agreed within 0.05 eV on a centre and 1 point on a share nine times in ten, but another choice of orbitals often changes a share by 10 to 60% of itself, and typically moves a centre by 0.1 eV, or by 0.3 for an early metal's d and 0.7 for a metal's p."}, "notes": ["Our DFT code projects the states on free atoms' orbitals, made orthogonal by Löwdin's method, and our own script averages over energy, so counts and shares are approximate.", "A shell's centre is the mean energy of the middle 80% of its filled states, over all its element's atoms, and its marks are the means around their 10% and 90% points. Its count includes its share of the bonds, so a formally empty shell has one too.", "In our tests against measurement (in arXiv:1505.05245 and arXiv:2007.11150), r²SCAN put the d states of Zn and Cd 1.6 to 3.2 eV too high.", "Energies are from the Fermi level, and states are counted down to −12 eV, or −17 for La 5d and Zn 3d. A shell may have gaps between its marks, so its centre is a mean and needn't be a level. Weight in a distant band can pull a mark far out, and the centre too.", "Densities of states are of both spins, and are converged to about 5%, except beside narrow peaks and in dips. Those at the Fermi level are averaged over about 0.1 eV, so beside a steep edge they take in its tail.", "The rest of the states lies in shells that aren't named, such as most elements' outer s, or in no orbital, as between the atoms. Most metals' empty p shells aren't projected on, so their neighbours' counts and shares take in part of that weight.", "The empty d shell of Ca is projected on for the shares, and not for the counts.", "The d shells of Ca and La are wide enough to take in part of the neighbours' states, so their weight in the filled states and at the Fermi level can be too high.", "The f shell of La is empty in the free atom, so its count is mixed in from other states, and its weight in the filled states and at the Fermi level depends much on the projection.", "The remaining notes are on the crystal's structure and ground state.", "r²SCAN can give a metal moments that are too large, or that the real one lacks, and can choose the wrong order."], "caution": "The crystal's structure or ground state is in some doubt; see the notes after the results.", "structure": {"cell": {"a": 13.461, "b": 3.77, "c": 13.125, "beta": 111.4}, "sites": [["Ca", "4i", 0.0462, 0, 0.3118], ["Ca", "4i", 0.3059, 0, 0.1267], ["Ca", "4i", 0.3298, 0, 0.4066], ["La", "2a", 0, 0, 0], ["Zn", "4i", 0.3398, 0, 0.8006]], "relaxed_in": "r²SCAN", "starting_structure": "a calculated one from the Alexandria database"}, "values": {"filled_shells": {"La 5d": {"electrons_per_atom": 2.8, "centre_eV": -1.02, "lower_mark_eV": -3.2, "upper_mark_eV": -0.2}, "La 4f": {"electrons_per_atom": 0.1, "centre_eV": -0.58, "lower_mark_eV": -2.6, "upper_mark_eV": -0.1}, "Zn 3d": {"electrons_per_atom": 10.0, "centre_eV": -7.08, "lower_mark_eV": -7.1, "upper_mark_eV": -7.0}}, "states_at_the_fermi_level_per_eV_per_atom": 0.89, "mean_states_per_eV_per_atom_in_ranges_from_the_fermi_level": {"−1.5 to 0 eV": 0.74, "−0.3 to 0 eV": 0.89, "0 to 0.3 eV": 0.96, "0 to 1.5 eV": 1.08}, "shares_at_the_fermi_level_percent": {"Ca 3d": 52, "La 5d": 16, "La 4f": 2, "the rest": 30}, "states_at_the_fermi_level_per_eV_per_atom_of_its_element": {"Ca 3d": 0.7, "La 5d": 1.27, "La 4f": 0.15, "Zn 3d": 0.009}}, "ground_state": {"method": "r²SCAN", "program": "our DFT code", "energy_above_hull_meV_per_atom": 63, "magnetic_order": "antiferromagnetic", "kind_of_order_is_decided_in_this_method": false}, "notes_on_the_results": {"notes": ["Within 1.5 eV of the Fermi level the density of states, per eV and atom and averaged over about 0.1 eV, is highest (1.75) at the upper end of that range. Within 1.5 eV of the Fermi level it is lowest (0.49) at −1.30 eV.", "The remaining notes are on the crystal's structure and ground state.", "The magnetic order is undecided, since the lowest states are too close to rank with confidence."]}, "run_times": {"this_property": ["Our DFT code, r²SCAN single point with density of states, 4 runs (18 atoms, 10×10×10 k-mesh, 18×18×18 k-mesh for the density of states, spin-polarised): 17 to 51 min each on 32 vCPUs, summing to 2.2 h.", "Of these, the runs added for the analysis of the shells (methods run: r²SCAN) used 33 vCPU-hours.", "Of these, the runs added for the analysis of the Fermi level (methods run: r²SCAN) used 37 vCPU-hours.", "A calculation may also rest on runs that weren't added for it."]}}